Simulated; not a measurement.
{"formula": "HgV2Cl4", "space_group": "C2/m", "property": "Bader charges", "method": {"name": "r²SCAN+U+rVV10 (U = 1 eV on V), with Bader's analysis of the density", "program": "our DFT code", "known_error": "In our tests on over 100 crystals, our DFT code's and VASP's mean charges of an element differed by 0.01 e in the median, and by about 0.3 e at most, in perchlorates, where our DFT code's match a calculation with all the electrons."}, "notes": ["A Bader charge is not an oxidation state: in a salt it's usually smaller, and in an alloy it also counts how the atoms share the space.", "Our own script averages the atoms' charges, and gives any maximum of the density on a bond between two like atoms of a non-metal or metalloid to those atoms.", "The values leave out spin–orbit coupling.", "The remaining notes are on the crystal's structure and ground state.", "A non-collinear magnetic order, of which none was calculated, may be lower.", "In our tests on five chlorides and bromides, the gap in r²SCAN with a U was up to 1.5 eV too narrow.", "r²SCAN+U+rVV10 can choose the wrong magnetic order, or give one to a crystal that really has none."], "caution": "The crystal's structure or ground state is in some doubt; see the notes after the results.", "structure": {"cell": {"a": 18.851, "b": 3.536, "c": 6.236, "beta": 108.73}, "sites": [["Hg", "2a", 0, 0, 0], ["V", "4i", 0.2496, 0, 0.2495], ["Cl", "4i", 0.1716, 0, 0.8419], ["Cl", "4i", 0.3283, 0, 0.6558]], "relaxed_in": "r²SCAN+U+rVV10 (U = 1 eV on V)", "starting_structure": "a calculated one from the Alexandria database"}, "values": {"mean_charges_e": {"Hg": 0.02, "V": 1.43, "Cl": -0.72}, "mean_basin_volumes_Å3": {"Hg": 43.4, "V": 11.1, "Cl": 27.1}}, "ground_state": {"method": "r²SCAN+U+rVV10", "program": "our DFT code", "energy_above_hull_meV_per_atom": 82, "magnetic_order": "antiferromagnetic"}, "notes_on_the_results": {"notes": ["The basins leave out 12% of the cell, where the density is under 0.001 electrons per bohr³.", "The remaining notes are on the crystal's structure and ground state.", "In its magnetic order, a distortion strains the crystal by up to 0.6% and shifts atoms by up to 0.05 Å, which is averaged out in the structure that is given."]}, "run_times": {"this_property": ["Our DFT code, r²SCAN+U+rVV10 single point with Bader charges (14 atoms, 120 k-points, spin-polarised): 66 s on 16 vCPUs (Intel Xeon)."]}}